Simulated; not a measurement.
{"series": "Adatoms on Ir(111) under 1.5% of biaxial tension", "what_changes": "the adatom", "about": "These values are gathered from the members' own records, and the series may have further members that aren't given here. A pair of members is compared in the methods that have both. The methods disagree on it if two put it in opposite orders, each by more than any stated margin, and it's otherwise too close to tell if one is within that margin. Signs are counted likewise. A percentage is null where the mean size is within the margin. Agreement between methods doesn't show that they're right.", "quantities": [{"quantity": "barrier for hopping, in the easiest direction, in eV", "methods_and_checks": ["Plane-wave PAW in the DFT code. Sites and paths were searched on a learned potential that was corrected to each member's first method, and were converged in every semilocal one, while any hybrid's values are single points. A barrier for hopping is the highest saddle on the lowest route that was found from the adatom's lowest site to a copy of it, less that site's energy. On flat faces, mostly of metals, r²SCAN+rVV10's barriers have a median error of 26% against 87 measurements, which misses our mark of 20%. No strained, capped, alloyed or partly covered metal was among them."], "members": [{"member": "Al", "note": "Its own record lists a doubt.", "r²SCAN+rVV10": 0.313, "PBEsol": 0.288, "RPBE": 0.269}, {"member": "Ti", "note": "Its own record lists a doubt.", "r²SCAN+rVV10": 0.453, "PBEsol": 0.449, "RPBE": 0.416}, {"member": "Mn", "note": "Its own record lists a doubt.", "r²SCAN+rVV10": 0.199, "PBEsol": 0.238, "RPBE": 0.197}, {"member": "Co", "note": "Its own record lists a doubt.", "r²SCAN+rVV10": 0.228, "PBEsol": 0.351, "RPBE": 0.257}, {"member": "Ni", "note": "Its own record lists a doubt.", "r²SCAN+rVV10": 0.297, "PBEsol": 0.27, "RPBE": 0.235}, {"member": "Cu", "note": "Its own record lists a doubt.", "r²SCAN+rVV10": 0.167, "PBEsol": 0.164, "RPBE": 0.138}, {"member": "Mo", "note": "Its own record lists a doubt.", "r²SCAN+rVV10": 0.604, "PBEsol": 0.62, "RPBE": 0.584}, {"member": "Ru", "note": "Its own record lists a doubt.", "r²SCAN+rVV10": 0.295, "PBEsol": 0.5, "RPBE": 0.372}, {"member": "Ag", "note": "Its own record lists a doubt.", "r²SCAN+rVV10": 0.12, "PBEsol": 0.125, "RPBE": 0.092}, {"member": "Ta", "note": "Its own record lists a doubt.", "r²SCAN+rVV10": 0.591, "PBEsol": 0.597, "RPBE": 0.564}, {"member": "W", "note": "Its own record lists a doubt.", "r²SCAN+rVV10": 0.679, "PBEsol": 0.69, "RPBE": 0.658}, {"member": "Ir", "note": "Its own record lists a doubt.", "r²SCAN+rVV10": 0.474, "PBEsol": 0.555, "RPBE": 0.503}, {"member": "Pt", "note": "Its own record lists a doubt.", "r²SCAN+rVV10": 0.271, "PBEsol": 0.254, "RPBE": 0.233}, {"member": "Au", "note": "Its own record lists a doubt.", "r²SCAN+rVV10": 0.184, "PBEsol": 0.185, "RPBE": 0.146}], "agreement": {"margin": 0.02, "all methods": {"on_each_member's_sign": {"agree": 14, "disagree": 0}, "on_each_pair's_order": {"agree": 79, "disagree": 4, "too_close_to_tell": 8}}, "PBEsol against r²SCAN+rVV10": {"on_each_member's_sign": {"agree": 14, "disagree": 0}, "on_each_pair's_order": {"agree": 79, "disagree": 4, "too_close_to_tell": 8}, "mean_difference": 0.0294, "mean_absolute_difference_as_percent_of_the_mean_size": 11.5, "mean_absolute_difference_in_changes_between_members_as_percent_of_their_mean_size": 31.5}, "RPBE against r²SCAN+rVV10": {"on_each_member's_sign": {"agree": 14, "disagree": 0}, "on_each_pair's_order": {"agree": 81, "disagree": 2, "too_close_to_tell": 8}, "mean_difference": -0.0151, "mean_absolute_difference_as_percent_of_the_mean_size": 9.9, "mean_absolute_difference_in_changes_between_members_as_percent_of_their_mean_size": 18.9}}}, {"quantity": "adsorption energy, in eV", "methods_and_checks": ["Plane-wave PAW in the DFT code. Sites and paths were searched on a learned potential that was corrected to each member's first method, and were converged in every semilocal one, while any hybrid's values are single points. An adsorption energy is from the clean slab and the free atom, and is negative where the atom binds. Against 26 measured adsorption energies of metal atoms, nearly all on metals, r²SCAN+rVV10's median error is 26% (0.53 eV; always guessing the measured median gives 15%), and it binds too strongly in 21. That misses our mark of 10%."], "members": [{"member": "Al", "note": "Its own record lists a doubt.", "r²SCAN+rVV10": -4.925, "PBEsol": -4.861, "RPBE": -4.09}, {"member": "Ti", "note": "Its own record lists a doubt.", "r²SCAN+rVV10": -6.594, "PBEsol": -7.335, "RPBE": -6.249}, {"member": "Mn", "note": "Its own record lists a doubt.", "r²SCAN+rVV10": -4.038, "PBEsol": -4.288, "RPBE": -3.378}, {"member": "Co", "note": "Its own record lists a doubt.", "r²SCAN+rVV10": -4.177, "PBEsol": -4.787, "RPBE": -3.557}, {"member": "Ni", "note": "Its own record lists a doubt.", "r²SCAN+rVV10": -4.152, "PBEsol": -4.709, "RPBE": -3.589}, {"member": "Cu", "note": "Its own record lists a doubt.", "r²SCAN+rVV10": -3.701, "PBEsol": -3.627, "RPBE": -2.796}, {"member": "Mo", "note": "Its own record lists a doubt.", "r²SCAN+rVV10": -5.09, "PBEsol": -6.079, "RPBE": -4.826}, {"member": "Ru", "note": "Its own record lists a doubt.", "r²SCAN+rVV10": -5.108, "PBEsol": -5.931, "RPBE": -4.508}, {"member": "Ag", "note": "Its own record lists a doubt.", "r²SCAN+rVV10": -3.008, "PBEsol": -2.906, "RPBE": -2.094}, {"member": "Ta", "note": "Its own record lists a doubt.", "r²SCAN+rVV10": -8.568, "PBEsol": -9.025, "RPBE": -7.665}, {"member": "W", "note": "Its own record lists a doubt.", "r²SCAN+rVV10": -6.94, "PBEsol": -7.674, "RPBE": -6.39}, {"member": "Ir", "note": "Its own record lists a doubt.", "r²SCAN+rVV10": -5.673, "PBEsol": -6.399, "RPBE": -4.973}, {"member": "Pt", "note": "Its own record lists a doubt.", "r²SCAN+rVV10": -5.205, "PBEsol": -5.434, "RPBE": -4.263}, {"member": "Au", "note": "Its own record lists a doubt.", "r²SCAN+rVV10": -3.511, "PBEsol": -3.423, "RPBE": -2.481}], "agreement": {"margin": 0.02, "all methods": {"on_each_member's_sign": {"agree": 14, "disagree": 0}, "on_each_pair's_order": {"agree": 87, "disagree": 3, "too_close_to_tell": 1}}, "PBEsol against r²SCAN+rVV10": {"on_each_member's_sign": {"agree": 14, "disagree": 0}, "on_each_pair's_order": {"agree": 88, "disagree": 2, "too_close_to_tell": 1}, "mean_difference": -0.413, "mean_absolute_difference_as_percent_of_the_mean_size": 9.1, "mean_absolute_difference_in_changes_between_members_as_percent_of_their_mean_size": 26.2}, "RPBE against r²SCAN+rVV10": {"on_each_member's_sign": {"agree": 14, "disagree": 0}, "on_each_pair's_order": {"agree": 87, "disagree": 3, "too_close_to_tell": 1}, "mean_difference": 0.702, "mean_absolute_difference_as_percent_of_the_mean_size": 13.9, "mean_absolute_difference_in_changes_between_members_as_percent_of_their_mean_size": 15.7}}}]}